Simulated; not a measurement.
{"formula": "La2Zn3Ga", "space_group": "Fmmm", "property": "orbital make-up of the electronic states", "method": {"name": "r²SCAN, with Löwdin's projections of the states", "program": "our DFT code", "known_error": "In our tests on 61 crystals, our DFT code and VASP agreed within 0.05 eV on a centre and 1 point on a share nine times in ten, but another choice of orbitals often changes a share by 10 to 60% of itself, and typically moves a centre by 0.1 eV, or by 0.3 for an early metal's d and 0.7 for a metal's p."}, "notes": ["Our DFT code projects the states on free atoms' orbitals, made orthogonal by Löwdin's method, and our own script averages over energy, so counts and shares are approximate.", "A shell's centre is the mean energy of the middle 80% of its filled states, over all its element's atoms, and its marks are the means around their 10% and 90% points. Its count includes its share of the bonds, so a formally empty shell has one too.", "In our tests against measurement (in arXiv:1505.05245 and arXiv:2007.11150), r²SCAN put the d states of Zn and Cd 1.6 to 3.2 eV too high.", "Energies are from the Fermi level, and states are counted down to −12 eV, or −17 for La 5d, Zn 3d, Ga 4s and Ga 4p. A shell may have gaps between its marks, so its centre is a mean and needn't be a level. Weight in a distant band can pull a mark far out, and the centre too.", "Densities of states are of both spins, and are converged to about 5%, except beside narrow peaks and in dips. Those at the Fermi level are averaged over about 0.1 eV, so beside a steep edge they take in its tail.", "The rest of the states lies in shells that aren't named, such as most elements' outer s, or in no orbital, as between the atoms. Most metals' empty p shells aren't projected on, so their neighbours' counts and shares take in part of that weight.", "The d shell of La is wide enough to take in part of the neighbours' states, so its weight in the filled states and at the Fermi level can be too high.", "The f shell of La is empty in the free atom, so its count is mixed in from other states, and its weight in the filled states and at the Fermi level depends much on the projection."], "structure": {"cell": {"a": 7.874, "b": 9.067, "c": 15.649}, "sites": [["La", "8f", 0.25, 0.25, 0.25], ["La", "8g", 0.2372, 0, 0], ["Zn", "8i", 0, 0, 0.1682], ["Zn", "16m", 0, 0.245, 0.4171], ["Ga", "8i", 0, 0, 0.3357]], "relaxed_in": "r²SCAN", "starting_structure": "a calculated one from the Alexandria database"}, "values": {"filled_shells": {"La 5d": {"electrons_per_atom": 2.5, "centre_eV": -1.84, "lower_mark_eV": -5.7, "upper_mark_eV": -0.2}, "La 4f": {"electrons_per_atom": 0.2, "centre_eV": -1.2, "lower_mark_eV": -4.6, "upper_mark_eV": -0.2}, "Zn 3d": {"electrons_per_atom": 9.9, "centre_eV": -7.26, "lower_mark_eV": -7.6, "upper_mark_eV": -7.0}, "Ga 4s": {"electrons_per_atom": 1.3, "centre_eV": -6.07, "lower_mark_eV": -7.8, "upper_mark_eV": -2.8}, "Ga 4p": {"electrons_per_atom": 2.9, "centre_eV": -1.58, "lower_mark_eV": -4.7, "upper_mark_eV": -0.3}}, "states_at_the_fermi_level_per_eV_per_atom": 0.67, "mean_states_per_eV_per_atom_in_ranges_from_the_fermi_level": {"−1.5 to 0 eV": 0.71, "−0.3 to 0 eV": 0.81, "0 to 0.3 eV": 0.81, "0 to 1.5 eV": 0.58}, "shares_at_the_fermi_level_percent": {"La 5d": 62, "Ga 4p": 11, "La 4f": 4, "Zn 3d": 1, "the rest": 22}, "states_at_the_fermi_level_per_eV_per_atom_of_its_element": {"La 5d": 1.25, "La 4f": 0.086, "Zn 3d": 0.013, "Ga 4s": 0.009, "Ga 4p": 0.43}}, "ground_state": {"method": "r²SCAN", "program": "our DFT code", "energy_above_hull_meV_per_atom": 26, "magnetic_order": "none"}, "notes_on_the_results": {"notes": ["Within 1.5 eV of the Fermi level the density of states, per eV and atom and averaged over about 0.1 eV, is highest (0.98) at −0.30 eV. It stays above half of that from −1.53 to +0.72 eV, which reaches beyond those 1.5 eV. Within 1.5 eV of the Fermi level it is lowest (0.28) at +1.40 eV."]}, "run_times": {"this_property": ["Our DFT code, r²SCAN single point with density of states (12 atoms, 7×7×7 k-mesh, 12×12×12 k-mesh for the density of states): 51 s on 16 vCPUs (AMD EPYC)."]}}